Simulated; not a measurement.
{"formula": "V6MnGe", "space_group": "Pm-3", "property": "magnetocrystalline anisotropy and orbital moments", "method": {"name": "r²SCAN with spin–orbit coupling, by second variation with a local stand-in for r²SCAN's exchange–correlation kernel in the spins' response", "program": "dft", "known_error": "We haven't tested its orbital moments against measurements."}, "notes": ["Orbital moments are means over a site's atoms, within atomic spheres, in second variation, and positive where parallel to the atom's spin.", "The finest k-mesh has 432 points, with 68 empty bands and a smearing of 0.1 eV.", "The remaining notes are on the crystal's structure and ground state.", "r²SCAN can give a metal moments that are too large, or that the real one lacks, and can choose the wrong order."], "values": {"anisotropy_constant_MJ_per_m3": null, "orbital_moments_μB": {"spins along a": {"V": -0.006}}}, "structure": {"cell": {"a": 4.713}, "sites": [["V", "6f", 0.2435, 0, 0.5], ["Mn", "1a", 0, 0, 0], ["Ge", "1b", 0.5, 0.5, 0.5]], "relaxed_in": "r²SCAN", "starting_structure": "a calculated one from the Alexandria database"}, "ground_state": {"method": "r²SCAN", "program": "dft", "energy_above_hull_meV_per_atom": 28, "magnetic_order": "ferrimagnetic"}, "notes_on_the_results": {"notes": ["Spin–orbit coupling is added to the collinear state by second variation. In r²SCAN the spin moments within atomic spheres are V −0.30, Mn 2.32 μB.", "The crystal and its order are cubic, so to second order in the coupling no direction is favoured. The fourth-order constant that is left isn't calculated. In a metal it is usually some hundredths of a MJ/m³, but can be much more where an atom has a large orbital moment."]}, "run_times": {"this_property": ["r²SCAN single point with force-theorem magnetic anisotropy (8 atoms, 432 k-points, spin-polarised): 40 s on 4 vCPUs (AMD EPYC)."]}}